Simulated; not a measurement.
{"formula": "BaSrAgIn", "space_group": "Amm2", "property": "plasma frequency and Fermi velocity", "method": {"name": "r²SCAN", "program": "The DFT code and BoltzTraP2 26.3.1", "known_error": "In our tests on 28 metals, its plasma frequencies missed the measured ones by 13% in the median and were mostly too high, most of all in the magnets Fe and FeSn, at 1.7 and 2.6 times the measured."}, "notes": ["BoltzTraP2 interpolated the bands from 602 irreducible k-points. The sums over the Fermi surface are at 300 K, without spin–orbit coupling. The plasma frequency is Drude's, unscreened. All electrons are taken to have one mean free path λ, which isn't calculated. Correlations that make electrons heavier are left out."], "structure": {"cell": {"a": 5.009, "b": 4.629, "c": 12.721}, "sites": [["Ba", "2a", 0, 0, 0], ["Sr", "2b", 0.5, 0, 0.283], ["Ag", "2b", 0.5, 0, 0.5937], ["In", "2a", 0, 0, 0.713]], "relaxed_in": "r²SCAN", "starting_structure": "a calculated one from the Alexandria database"}, "values": {"plasma_frequency_eV": 3.23, "rms_fermi_velocity_1e5_m_per_s": 4.32, "resistivity_times_mean_free_path_1e-16_ohm_m2": 21.6, "lowest_plasma_frequency_eV": 2.29, "highest_plasma_frequency_eV": 3.79, "resistivity_times_mean_free_path_along_best_axis_1e-16_ohm_m2": 15.1, "resistivity_times_mean_free_path_along_worst_axis_1e-16_ohm_m2": 41.6}, "ground_state": {"method": "r²SCAN", "program": "dft", "energy_above_hull_meV_per_atom": 75, "magnetic_order": "none"}, "notes_on_the_results": {"notes": ["The plasma frequency is 3.79 eV along a, 3.43 along b and 2.29 along c, with a root mean square of 3.23. On their own k-mesh, these sums have 0.79 states per eV and atom at the Fermi level.", "The resistivity times λ is 15.1 × 10⁻¹⁶ Ω m² along a, 20.6 along b and 41.6 along c, with a harmonic mean of 21.6."]}, "run_times": {"this_property": ["r²SCAN single point with band energies, 4 runs (4 atoms, 324 k-points): from 22 s (bands at 99 k-points) to 36 s (bands at 320 k-points) on 4 vCPUs (AMD EPYC), summing to 1.8 min.", "r²SCAN single point with band energies (4 atoms, 324 k-points, bands at 602 k-points): 13 s on 16 vCPUs (AMD EPYC).", "BoltzTraP2, band interpolation and Boltzmann transport, 3 runs (4 atoms, 4 bands): from 5 s (99 irreducible k-points) to 6 s (602 irreducible k-points) on 4 vCPUs (AMD EPYC), summing to 16 s.", "Together these used 12 vCPU-minutes."]}}